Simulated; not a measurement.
{"formula": "CsTa3O6(SeO3)2", "space_group": "P-3m1", "property": "a calculation that gave no result", "of": "the paramagnet's gap, local moments and mass enhancement, from its d electrons' repulsion", "method": {"name": "DFT+DMFT, starting from the crystal as relaxed in r²SCAN", "program": "Quantum ESPRESSO 7.5", "settings": {"double_counting": "following", "bands": "pbesol", "kelvin": 600, "anion_u": true}, "in_general": "Dynamical mean-field theory solves open d shells' density–density repulsion by quantum Monte Carlo, without magnetic order, spin–orbit coupling or correlations between atoms. It starts from DFT, with a fixed U lowering anions' p levels. U is from linear response (±0.5 eV), and J 70% of the atom's. Gaps are mostly within 1 eV of measurement (Fe₂O₃'s is nearly doubled), γ within about threefold. Some Mott insulators stay metallic. This calculation starts from PBEsol's bands. In our tests its gaps on r²SCAN's and PBEsol's bands differed by up to about 0.8 eV, either way. On r²SCAN's its γ was lower in 9 of 10 metals, typically by 15%, and so further below measurement in 8. On r²SCAN's bands over a third of the high-spin oxides of Mn, Fe and Co didn't settle, and so got no values. On PBEsol's, the fluoride MnF₂'s gap is 2 to 4 eV too narrow. Quantum ESPRESSO gives the bands and U. TRIQS gives the orbitals and lattice sums, and w2dynamics the Monte Carlo, which TRIQS repeats. Our own scripts run the loop, fit the self-energy, and derive gaps, masses and γ."}, "notes": ["Its times may leave out other runs that it had begun."], "structure": {"cell": {"a": 5.549, "c": 10.662}, "sites": [["Cs", "1a", 0, 0, 0], ["Ta", "1b", 0, 0, 0.5], ["Ta", "2d", "1/3", "2/3", 0.3016], ["Se", "2d", "1/3", "2/3", 0.7501], ["O", "6i", 0.1658, 0.8342, 0.3918], ["O", "6i", 0.4925, 0.5075, 0.8233]], "relaxed_in": "r²SCAN", "starting_structure": "a measured one from the Crystallography Open Database"}, "notes_on_the_results": {"notes": ["In PBEsol without spin, the d shells of Ta1 and Ta2 have under 0.25 states in the nearest 1.5 eV of the filled bands or of the empty ones. That is this method's cut-off, so it finds no open shell to correlate."]}, "run_times": {"this_calculation": ["Quantum ESPRESSO, PBEsol ground state with its orbital projections (18 atoms): 30 s on 16 vCPUs (AMD EPYC)."]}}